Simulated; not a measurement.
{"formula": "AsPO5", "space_group": "P2_12_12_1", "property": "Bader charges", "method": {"name": "r²SCAN, with Bader's analysis of the density", "program": "our DFT code", "known_error": "In our tests on over 100 crystals, our DFT code's and VASP's mean charges of an element differed by 0.01 e in the median, and by about 0.3 e at most, in perchlorates, where our DFT code's match a calculation with all the electrons."}, "notes": ["Sites are numbered by element in the order of the structure's list, and are given only where an element's atoms differ by 0.05 e or more.", "A Bader charge is not an oxidation state: in a salt it's usually smaller, and in an alloy it also counts how the atoms share the space.", "Our own script averages the atoms' charges, and gives any maximum of the density on a bond between two like atoms of a non-metal or metalloid to those atoms.", "The remaining notes are on the crystal's structure and ground state.", "The gap in r²SCAN is typically 20 to 30% too narrow, by our tests."], "values": {"mean_charges_e": {"As": 3.04, "P": 3.9, "O": -1.39}, "charges_of_unlike_sites_e": {"O1": -1.43, "O2": -1.22, "O3": -1.44, "O4": -1.42, "O5": -1.43}, "mean_basin_volumes_Å3": {"As": 5.5, "P": 2.7, "O": 13.5}}, "structure": {"cell": {"a": 4.549, "b": 8.181, "c": 8.471}, "sites": [["As", "4a", 0.1229, 0.1501, 0.4017], ["P", "4a", 0.1121, 0.534, 0.7828], ["O", "4a", 0.0436, 0.5037, 0.9597], ["O", "4a", 0.0886, 0.82, 0.0394], ["O", "4a", 0.1571, 0.5964, 0.2465], ["O", "4a", 0.1636, 0.0206, 0.8216], ["O", "4a", 0.2136, 0.7117, 0.7521]], "relaxed_in": "r²SCAN", "starting_structure": "a measured one from the Crystallography Open Database"}, "ground_state": {"method": "r²SCAN", "program": "our DFT code", "energy_above_hull_meV_per_atom": 0, "magnetic_order": "none"}, "notes_on_the_results": {"notes": ["The basins leave out 4% of the cell, where the density is under 0.001 electrons per bohr³.", "The remaining notes are on the crystal's structure and ground state.", "An estimate puts this formula's other structure higher. It rests on a stored DFT result in our DFT code's r²SCAN+rVV10, shifted by a fit to the scale of our DFT code's r²SCAN. Only the shift depends on a structure that a learned potential relaxed."]}, "run_times": {"this_property": ["Our DFT code, r²SCAN single point with Bader charges (28 atoms, 128 k-points): 29 s on 16 vCPUs (AMD EPYC)."]}}